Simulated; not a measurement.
{"formula": "Li3Pb2Br7", "space_group": "Cmc2_1", "property": "Bader charges", "method": {"name": "r²SCAN+rVV10, with Bader's analysis of the density", "program": "our DFT code", "known_error": "In our tests on over 100 crystals, our DFT code's and VASP's mean charges of an element differed by 0.01 e in the median, and by about 0.3 e at most, in perchlorates, where our DFT code's match a calculation with all the electrons."}, "notes": ["Sites are numbered by element in the order of the structure's list, and are given only where an element's atoms differ by 0.05 e or more.", "A Bader charge is not an oxidation state: in a salt it's usually smaller, and in an alloy it also counts how the atoms share the space.", "Our own script averages the atoms' charges, and gives any maximum of the density on a bond between two like atoms of a non-metal or metalloid to those atoms.", "The values leave out spin–orbit coupling.", "The remaining notes are on the crystal's structure and ground state.", "Without spin–orbit coupling, the gap in r²SCAN+rVV10 of a halide of Tl or Pb is typically about 10% too narrow.", "With spin–orbit coupling a gap in r²SCAN+rVV10 is usually too narrow, so it needn't be nearer the real one than the gap without."], "caution": "The crystal's structure or ground state is in some doubt; see the notes after the results.", "values": {"mean_charges_e": {"Li": 0.91, "Pb": 1.21, "Br": -0.73}, "charges_of_unlike_sites_e": {"Br1": -0.79, "Br2": -0.72, "Br3": -0.68, "Br4": -0.78}, "mean_basin_volumes_Å3": {"Li": 4.2, "Pb": 25.6, "Br": 39.3}}, "structure": {"cell": {"a": 25.348, "b": 7.226, "c": 7.431}, "sites": [["Li", "4a", 0, 0.2261, 0], ["Li", "8b", 0.2068, 0.2951, 0.0249], ["Pb", "8b", 0.1007, 0.2205, 0.4614], ["Br", "4a", 0, 0.0642, 0.7016], ["Br", "8b", 0.0795, 0.3959, 0.0976], ["Br", "8b", 0.1574, 0.0922, 0.7808], ["Br", "8b", 0.2064, 0.377, 0.385]], "relaxed_in": "r²SCAN+rVV10", "starting_structure": "a calculated one from the Alexandria database"}, "ground_state": {"method": "r²SCAN+rVV10", "program": "our DFT code", "energy_above_hull_meV_per_atom": 54, "magnetic_order": "none"}, "notes_on_the_results": {"notes": ["The remaining notes are on the crystal's structure and ground state.", "The crystal's relaxation moved far from the starting structure."]}, "run_times": {"this_property": ["Our DFT code, r²SCAN+rVV10 single point with Bader charges (24 atoms, 75 k-points): 22 s on 16 vCPUs (Intel Xeon)."]}}